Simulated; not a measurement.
{"formula": "Li4MnAlO6", "space_group": "C2", "property": "magnetic ground state among collinear orders", "method": {"name": "r²SCAN+U (U = 1.7 eV on Mn)", "program": "dft", "known_error": "On oxides and halides with a U in our tests, it told rightly whether a magnet has a net moment or is an antiferromagnet in 158 of 184, missed measured ordered moments by 0.3 μB on average, and gave an order to 10 of 11 that really have none. Its competing phases and elements may have used any of our builds. Put on one zero, their energies agreed within 0.13 meV per atom in nine of ten, but about one magnetic run in fifty ended in another state."}, "notes": ["The moments are spins alone, and a site's is that within a sphere whose radius is about 0.4 of its atom's shortest bond.", "A label such as O1 counts that element's sites, in the structure's order.", "The polarisation is averaged over about 0.1 eV."], "caution": "Some of these results are doubtful; see the notes after them.", "values": {"magnetic_order": "ferromagnetic", "kind_of_order_is_decided_in_this_method": true, "net_moment_μB_per_formula_unit": 2.0, "magnetisation_T": 0.24, "site_moments_μB": {"Mn": 2.52, "O1": -0.1, "O2": -0.13, "O3": -0.19}, "spin_polarisation_at_fermi_level_percent": 100, "whole_band_gap_of_the_insulating_spin_eV": 3.8, "list_of_orders": [{"order": "parallel spins", "energy_meV_per_magnetic_atom": 0}, {"order": "spins opposed in none of the Mn–Mn pairs at 4.88 Å, none at 4.90 Å and half at 4.99 Å", "energy_meV_per_magnetic_atom": 18.2}, {"order": "spins opposed in none of the Mn–Mn pairs at 4.88 Å, none at 4.90 Å and all at 4.99 Å", "energy_meV_per_magnetic_atom": 32}, {"order": "spins opposed in none of the Mn–Mn pairs at 4.88 Å, all at 4.90 Å and none at 4.99 Å", "energy_meV_per_magnetic_atom": 57}, {"order": "spins opposed in all of the Mn–Mn pairs at 4.88 Å, half at 4.90 Å and none at 4.99 Å", "energy_meV_per_magnetic_atom": 101}]}, "structure": {"cell": {"a": 4.881, "b": 8.502, "c": 4.986, "beta": 109.58}, "sites": [["Li", "2a", 0, 0, 0], ["Li", "2a", 0, 0.3149, 0], ["Li", "2a", 0, 0.6607, 0], ["Li", "2b", 0, 0.1554, 0.5], ["Mn", "2b", 0, 0.8251, 0.5], ["Al", "2b", 0, 0.4929, 0.5], ["O", "4c", 0.2182, 0.6575, 0.7275], ["O", "4c", 0.2462, 0.4777, 0.2761], ["O", "4c", 0.2461, 0.8358, 0.2781]], "relaxed_in": "r²SCAN+U (U = 1.7 eV on Mn)", "starting_structure": "a calculated one from the Open Quantum Materials Database"}, "ground_state": {"method": "r²SCAN+U", "program": "dft", "energy_above_hull_meV_per_atom": 60}, "notes_on_the_results": {"notes": ["By their coarse meshes of k-points, the list's energies can be several meV off.", "This is the lowest state found from 12 collinear starts. The list's distances and energies, per Mn, are from rougher runs with fewer k-points, on the structure relaxed from parallel spins. With the two compared states relaxed and with the full k-points, the best other state of short period (spins opposed in none of the pairs at 4.88 Å, none at 4.90 Å and all at 4.99 Å) lies 24 meV per Mn higher. An order that turns over less often, as with two layers up and two down, or unevenly, as with one spin in four, lies closer to parallel spins, at +14.5 meV per Mn with the full k-points, but isn't counted as the best other state. The list leaves out further states, from +77 up.", "The electrons with a U may settle in several states, and this is the lowest that a search found in this cell.", "The ground state's Fermi level lies about 0.4 eV below a gap of about 2.7 eV, with 1 hole between them for every 12 atoms. It is a half-metal, with its gap in the minority spin.", "The crystal comes out as a metal with its U, which suits insulators: a U favours moments, and an order of charges or orbitals that would open a gap can be missed."]}}